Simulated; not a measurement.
{"formula": "Li3N", "space_group": "P6/mmm", "property": "band gap under pressure", "method": {"name": "r²SCAN, from cells of slightly less and more volume with the shape and atoms relaxed, at 0 K", "program": "dft", "known_error": "In our tests of r²SCAN on nine mostly stiff crystals without moments, the gap's dE/d ln V was on average 1.0 eV from the measured one and its dE/dP 7 meV per GPa, though a soft crystal's error per GPa can be many times that."}, "notes": ["The remaining notes are on the crystal's structure and ground state.", "The gap in r²SCAN is typically 20 to 30% too narrow, by our tests."], "values": {"gap_slope_with_pressure_meV_per_GPa": 51.0, "gap_slope_with_log_volume_eV": -2.87, "least_direct_gap_slope_with_log_volume_eV": -3.12, "hydrostatic_bulk_modulus_GPa": 56.3}, "structure": {"cell": {"a": 3.61, "c": 3.856}, "sites": [["Li", "1a", 0, 0, 0], ["Li", "2d", "1/3", "2/3", 0.5], ["N", "1b", 0, 0, 0.5]], "relaxed_in": "r²SCAN", "starting_structure": "a measured one from the Crystallography Open Database"}, "ground_state": {"method": "r²SCAN", "program": "dft", "energy_above_hull_meV_per_atom": 0, "band_gap_eV": 1.48, "magnetic_order": "none"}, "notes_on_the_results": {"notes": ["With 2% less and more volume (steps of 0.02 in ln V), and the shape and atoms relaxed, the pressure changes by +1.17 and −1.08 GPa, which is a bulk modulus of 56.3 GPa. Each 1% of volume changes a by 0.33% and c by 0.34%.", "The r²SCAN gap changes by +58 meV when squeezed and by −57 meV when stretched, so dE/d ln V is −2.87 eV and dE/dP is 51.0 meV per GPa.", "The least direct gap changes by +63 meV when squeezed and by −62 meV when stretched, so its dE/d ln V is −3.12 eV and its dE/dP is 55.4 meV per GPa."]}, "run_times": {"this_property": ["r²SCAN relaxation in a fixed cell, 5 runs (4 atoms, 10×10×10 k-mesh, 1 step): 5 to 7 s each on 4 vCPUs (AMD EPYC), summing to 29 s.", "r²SCAN single point with band energies, 3 runs (4 atoms, 294 k-points, bands at 58 k-points): 6 s each on 4 vCPUs (AMD EPYC), summing to 18 s.", "Together these used 3.1 vCPU-minutes."]}}